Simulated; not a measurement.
{"formula": "NH4Fe(HAsO4)2", "space_group": "P-1", "property": "refractive index and optical absorption", "method": {"name": "r²SCAN+U by independent particles, moved to HSE06's gap, without excitons, local fields, phonons or spin–orbit coupling", "program": "dft", "known_error": "We have no test on magnets, and in our tests on 54 other crystals with direct gaps over 1.2 eV, it missed the refractive index measured below the gap by 3% on average."}, "notes": ["In a magnet one shift for all transitions is crude, and those within an ion's own shell, which colour many such crystals, are missing.", "The onsets share the error of HSE06's gap. In our tests on 44 magnetic insulators of 3d metals, HSE06 missed the measured gap, mostly an edge of absorption, by 0.7 eV on average, and was usually too wide.", "The remaining notes are on the crystal's structure and ground state.", "In our tests on oxides, the gap in r²SCAN with a U missed measured ones by 0.5 eV on average, and was about as often too wide as too narrow.", "r²SCAN+U can choose the wrong magnetic order, or give one to a crystal that really has none."], "caution": "Some of these results are doubtful; see the notes after them.", "structure": {"cell": {"a": 7.253, "b": 9.082, "c": 9.759, "alpha": 64.52, "beta": 71.25, "gamma": 70.15}, "sites": [["N", "1a", 0, 0, 0], ["N", "2i", 0.1035, 0.1561, 0.5368], ["H", "2i", 0.0491, 0.7939, 0.4368], ["H", "2i", 0.1345, 0.933, 0.0305], ["H", "2i", 0.0393, 0.1221, -0.0203], ["H", "2i", 0.1498, 0.1902, 0.4189], ["H", "2i", 0.0919, 0.7437, 0.7349], ["H", "2i", 0.1337, 0.0273, 0.591], ["H", "2i", 0.1784, 0.2006, 0.5779], ["H", "2i", 0.2239, 0.5492, 0.3041], ["H", "2i", 0.3999, 0.968, 0.7709], ["Fe", "1h", 0.5, 0.5, 0.5], ["Fe", "2i", 0.2994, 0.2733, 0.0579], ["As", "2i", 0.0445, 0.4347, 0.7853], ["As", "2i", 0.406, 0.6521, 0.7754], ["As", "2i", 0.4199, 0.8738, 0.2348], ["O", "2i", 0.0721, 0.3717, 0.21], ["O", "2i", 0.0886, 0.2771, 0.955], ["O", "2i", 0.1006, 0.6351, 0.2714], ["O", "2i", 0.2052, 0.7994, 0.6974], ["O", "2i", 0.2417, 0.054, 0.2113], ["O", "2i", 0.2585, 0.4477, 0.6554], ["O", "2i", 0.3106, 0.5075, 0.9332], ["O", "2i", 0.3334, 0.7278, 0.3988], ["O", "2i", 0.3742, 0.0922, 0.7391], ["O", "2i", 0.4259, 0.4174, 0.3619], ["O", "2i", 0.4709, 0.8216, 0.0788], ["O", "2i", 0.4952, 0.2325, 0.1849]], "relaxed_in": "r²SCAN+U (U = 2.5 eV on Fe)", "starting_structure": "a measured one from the Crystallography Open Database"}, "values": {"refractive_index_at_long_wavelengths": 1.75, "electronic_permittivity": 3.06, "refractive_index_at_589_nm": 1.78, "refractive_index_at_589_nm_by_polarisation": {"at 33° from c": 1.74, "at 53° from a": 1.78, "at 26° from b": 1.83}, "birefringence_at_long_wavelengths": 0.074, "birefringence_at_589_nm": 0.082, "abbe_number": 30, "onset_of_direct_absorption_at_1_per_μm_eV": 3.81, "onset_above_band_gap_eV": 0.08, "onset_of_direct_absorption_at_10_per_μm_eV": 4.7, "direct_absorption_at_589_nm_per_μm": 0, "efficiency_of_an_ideal_solar_cell_0.5_μm_thick_by_direct_absorption_percent": 0.2}, "ground_state": {"method": "r²SCAN+U", "program": "dft", "energy_above_hull_meV_per_atom": 94, "magnetic_order": "antiferromagnetic"}, "notes_on_the_results": {"notes": ["Every transition is moved up by 1.16 eV, which makes the least direct gap 3.74 eV, as in HSE06. That is also its band gap, to within 0.02 eV.", "The transition across r²SCAN+U's least direct gap is forbidden or nearly so: its Kane energy 2|p|²/m is under 0.01 eV. No transition at that point up to 3.0 eV higher has a mean Kane energy of 1 eV.", "Some polarisation reaches 1 per μm at 3.78 eV, but from 3.90 to 4.26 eV none does, and only at 4.29 eV do they all. The first polarisation lies at 8° from a and the last at 46° from a, 39° apart. In between, the strongest absorption falls back to 0.00 per μm, at 4.14 eV.", "Up to 11 eV, the mean ε₂, smoothed by 0.1 eV, has peaks of 1.6 at 5.0 eV, 1.6 at 5.7 eV and 2.1 at 8.5 eV.", "A weaker band lies below the main absorption, and the onset at 1 per μm may be either's."]}, "run_times": {"this_property": ["HSE06 single point with band energies (108 atoms, 6 k-points, bands at 3 k-points, spin-polarised): 2.3 min on 32 vCPUs (AMD EPYC).", "r²SCAN+U single point with independent-particle optics (108 atoms, 40 k-points, 604 bands, k·p interpolation between the k-points, spin-polarised): 8.2 min on 16 vCPUs (AMD EPYC).", "r²SCAN+U single point with independent-particle optics (108 atoms, 40 k-points, 1 k-point for the optics, 180 empty bands, spin-polarised): 22 min on 16 vCPUs (AMD EPYC).", "Together these used 9.3 vCPU-hours."]}}